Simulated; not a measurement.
{"formula": "RbMn4S8", "space_group": "R-3m", "property": "band gap", "method": {"name": "HSE06, without phonons or spin–orbit coupling", "program": "The DFT code, with its own PAW data", "known_error": "In our tests on 44 magnetic insulators of 3d metals, HSE06 missed the measured gap, mostly an edge of absorption, by 0.7 eV on average, and was usually too wide."}, "notes": ["HSE06 can hold up moments and open a false gap in a compound that is really a metal, as many with one d electron or a mixed valence are.", "The remaining notes are on the crystal's structure and ground state.", "Without a U, r²SCAN can turn an insulating sulfide or selenide with moments into a metal, as r²SCAN did GaV₄S₈ in our tests, though most such metals had no gap in HSE06 either.", "r²SCAN can give a metal moments that are too large, or that the real one lacks, and can choose the wrong order."], "caution": "The crystal's structure or ground state is in some doubt; see the notes after the results.", "values": {"band_gap_eV": 0.23, "gap_type": "between opposite spins", "least_direct_gap_eV": null}, "structure": {"cell": {"a": 6.79, "c": 24.722}, "sites": [["Rb", "3a", 0, 0, 0], ["Mn", "3b", 0, 0, 0.5], ["Mn", "9d", 0.5, 0, 0.5], ["S", "6c", 0, 0, 0.2194], ["S", "18h", 0.1699, 0.8301, 0.5531]], "relaxed_in": "r²SCAN", "starting_structure": "a calculated one from the Alexandria database"}, "ground_state": {"method": "r²SCAN", "program": "dft", "energy_above_hull_meV_per_atom": 0, "band_gap_eV": 0.0, "magnetic_order": "ferrimagnetic", "kind_of_order_is_decided_in_this_method": false}, "notes_on_the_results": {"notes": ["The valence top is in the minority spin, and the conduction bottom in the other.", "By itself the majority spin has a gap of 0.59 eV, and the minority spin one of 0.63.", "The band edges were sought over the whole zone, but the least direct gap wasn't.", "HSE06's state is the lowest that the DFT code found in a search among other orbitals, spin states and valences, in the ground state's cell and magnetic order.", "It lies 2.7 meV per atom below the state that HSE06 reaches without a search, which has no gap.", "Its orbitals appear to be complex ones, which carry currents even without spin–orbit coupling, since the DFT code gave up the symmetry between k and −k for them.", "Exact exchange can favour those in a structure that is held symmetric, whereas a distortion might favour real orbitals, with another gap.", "The search can miss a lower state, and doesn't try orders of the charges or orbitals that need a larger cell.", "The gap is from a k-mesh of 64 points, and changes by under 1% on one of 216.", "The remaining notes are on the crystal's structure and ground state.", "The magnetic order is undecided, since the lowest states are too close to rank with confidence."]}, "run_times": {"this_property": ["HSE06 single point (13 atoms, 4×4×4 k-mesh, spin-polarised): 49 s on 16 vCPUs (Intel Xeon).", "HSE06 search for a lower state of the electrons (13 atoms, 4×4×4 k-mesh, spin-polarised): 13 min on 16 vCPUs (Intel Xeon).", "HSE06 single point with a search for the band edges (13 atoms, 4×4×4 k-mesh, spin-polarised): 4.1 min on 16 vCPUs (Intel Xeon).", "HSE06 single point with a search for the band edges, on a denser k-mesh (13 atoms, 6×6×6 k-mesh, spin-polarised): 12 min on 16 vCPUs (Intel Xeon).", "Together these used 7.9 vCPU-hours."]}}